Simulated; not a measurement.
{"formula": "MoRu7", "space_group": "P-6m2", "property": "surface energy and work function", "of": {"face": "(1 0 -1 1)", "terminations": ["MoRu, with 2 Ru at 1.04 Å beneath it as cut", "2 Ru, with 2 Ru at 1.07 Å and 2 Ru at 1.60 Å beneath it as cut"]}, "method": {"name": "r²SCAN on a slab", "program": "dft", "known_error": "In our r²SCAN tests, work functions were 0.2 eV too low on average and up to 0.7 (37 faces of 16 crystals), and five elements' mean surface energies within 21% of measurement; compounds' are untested."}, "notes": ["The surface stress is rough: in our test on one face of a metal, it went from 0.8 to 1.9 N/m with the mesh and the thickness.", "The cut breaks 43.3 Ru–Ru (2.64 to 2.77 Å) and 14.4 Mo–Ru (2.67 to 2.72 Å) bonds per nm², for the two new faces together.", "The slab's two sides differ, so its energy and stress are their means, and any pair of numbers is in the order of the terminations.", "The slab is bare and stoichiometric. A learned potential (PET-OMat) chose its cut and starting positions, from which r²SCAN relaxed it, with its middle held. A reconstruction may have been missed, and no other thickness was tried."], "values": {"mean_surface_energy_J_per_m2": 3.29, "work_function_eV": [4.43, 4.64], "mean_tensile_surface_stress_averaged_over_directions_N_per_m": 3.0, "outer_atoms_move_out_from_slab_middle_A": [{"Mo": -0.21, "Ru": -0.14}, {"Ru": -0.18}]}, "structure": {"cell": {"a": 5.436, "c": 4.293}, "sites": [["Mo", "1a", 0, 0, 0], ["Ru", "1d", "1/3", "2/3", 0.5], ["Ru", "3j", 0.497, 0.503, 0], ["Ru", "3k", 0.8311, 0.1689, 0.5]], "relaxed_in": "r²SCAN", "starting_structure": "an ordered model of a disordered alloy, made by putting other elements into a structure from the Materials Project or the Crystallography Open Database and relaxing it with the learned potential PET-OMat", "slab": {"atoms": 32, "thickness_A": 12.7, "surface_cell": {"a": 5.44, "b": 6.93, "gamma": 66.9}}}, "ground_state": {"method": "r²SCAN", "program": "dft", "energy_above_hull_meV_per_atom": 0, "magnetic_order": "none"}, "notes_on_the_results": {"notes": ["Another cut of this face gives 3.28 J/m², as the mean of its two sides."]}, "run_times": {"this_property": ["The learned potential PET-OMat, first guess at the structure, which DFT may not use (8 atoms): 7 s on 4 vCPUs (AMD EPYC).", "The learned potential PET-OMat, screening and relaxations of candidate slabs, 3 runs (at most 112 atoms): from 37 s (1 face) to 1.8 min (12 faces) on 16 vCPUs (AMD EPYC), summing to 3.1 min.", "r²SCAN relaxation in a fixed cell, 4 runs (cell with vacuum): from 19 s (24 atoms, 49 k-points, 6 steps) to 66 s (32 atoms, 49 k-points, 6 steps) on 16 vCPUs (AMD EPYC), summing to 2.9 min.", "r²SCAN single point, 4 runs (cell with vacuum): from 21 s (24 atoms, 100 k-points) to 64 s (32 atoms, 100 k-points) on 16 vCPUs (AMD EPYC), summing to 2.9 min.", "r²SCAN single point, 3 runs (8 atoms): from 24 s (1,600 k-points) to 91 s (2,100 k-points) on 4 vCPUs (AMD EPYC), summing to 3.3 min.", "Together these used 2.6 vCPU-hours.", "These runs were for 4 cuts of its faces together."]}}